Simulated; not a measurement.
{"formula": "NiPtRhO6", "space_group": "P-31c", "property": "a calculation that gave no result", "of": {"calculation": "magnetocrystalline anisotropy", "settings": {"functional": "r2SCAN", "self-consistent": false}}, "method": {"name": "magnetocrystalline anisotropy, for the crystal as relaxed in r²SCAN+U (U = 2.4 eV on Ni)", "program": "dft"}, "notes": ["The remaining notes are on the crystal's structure and ground state.", "The magnetic orders were compared without spin–orbit coupling, which is strong on Rh, and can change which is lowest.", "r²SCAN+U can choose the wrong magnetic order, or give one to a crystal that really has none."], "caution": "The crystal's structure or ground state is in some doubt; see the notes after the results.", "structure": {"cell": {"a": 5.066, "c": 8.521}, "sites": [["Ni", "2b", 0, 0, 0], ["Pt", "2c", "1/3", "2/3", 0.25], ["Rh", "2d", "2/3", "1/3", 0.25], ["O", "12i", 0.0035, 0.3503, 0.6255]], "relaxed_in": "r²SCAN+U (U = 2.4 eV on Ni)", "starting_structure": "a calculated one from the Alexandria database"}, "ground_state": {"method": "r²SCAN+U", "program": "dft", "energy_above_hull_meV_per_atom": 100, "magnetic_order": "ferrimagnetic", "kind_of_order_is_decided_in_this_method": false}, "notes_on_the_results": {"notes": ["The anisotropy is not settled, since the spins' response to spin–orbit coupling comes out unstable. An unstable response may be the method's fault, or the calculated collinear order may be no minimum.", "The remaining notes are on the crystal's structure and ground state.", "The magnetic order is undecided, since the lowest states are too close to rank with confidence.", "The Ni and Rh ions lie on a symmetry axis and, by a rough count from the net moment, may have their d level partly filled, and no run started from a Jahn–Teller distortion that alternates from ion to ion. So r²SCAN+U could have missed a gap that needs such a distortion, or an order of the orbitals or charges.", "The crystal comes out as a metal with its U, which suits insulators: a U favours moments, and an order of charges or orbitals that would open a gap can be missed."]}, "run_times": {"this_calculation": ["r²SCAN single point with force-theorem magnetic anisotropy, stopped by an error, 3 runs (18 atoms, 320 k-points, spin-polarised): 36 to 79 s each on 16 vCPUs, summing to 2.9 min."]}}